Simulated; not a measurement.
{"formula": "BiInO3", "space_group": "Pnma", "property": "quasiparticle band gap", "method": {"name": "G₀W₀ from r²SCAN, without phonons or spin–orbit coupling, but for the values that name the coupling", "program": "dft", "known_error": "In our tests on nine simple compounds of Tl, Pb or Bi, G₀W₀ from r²SCAN was 0.3 eV too wide on average with spin–orbit coupling."}, "notes": ["For the gap with spin–orbit coupling, each band edge is moved as the coupling moves it in r²SCAN.", "The DFT code gives the quasiparticle levels, and our own scripts extrapolate them in plane waves and k-points and interpolate them onto a denser mesh of k-points.", "Coordinates of k are in the reciprocal axes of the conventional cell.", "The remaining notes are on the crystal's structure and ground state.", "A real form can lie above another if it is made at high pressure or temperature. DFT can also misrank two forms, as r²SCAN puts rutile above anatase, and hcp Co above bcc."], "structure": {"cell": {"a": 6.038, "b": 8.125, "c": 5.6}, "sites": [["Bi", "4c", 0.0409, 0.25, 0.4881], ["In", "4a", 0, 0, 0], ["O", "4c", 0.4548, 0.25, 0.6327], ["O", "8d", 0.1842, 0.5576, 0.6701]], "relaxed_in": "r²SCAN", "starting_structure": "a calculated one from the Materials Project"}, "values": {"band_gap_eV": 3.87, "gap_type": "indirect", "valence_top_at": "near k = (0, 0, 0.2)", "conduction_bottom_at": "near k = (0.27, 0, 0)", "least_direct_gap_eV": 4.0, "least_direct_gap_at": "near k = (0.23, 0, 0)", "numerical_error_eV": 0.09, "quasiparticle_weight_at_valence_top": 0.77, "quasiparticle_weight_at_conduction_bottom": 0.83, "gap_between_the_same_states_in_r²SCAN_eV": 3.01, "gap_between_the_same_states_with_bare_exchange_eV": 10.5, "band_gap_with_spin_orbit_eV": 3.59, "least_direct_gap_with_spin_orbit_eV": 3.71}, "ground_state": {"method": "r²SCAN", "program": "dft", "energy_above_hull_meV_per_atom": 36, "band_gap_eV": 3.0, "band_gap_with_spin_orbit_eV": 2.72, "magnetic_order": "none"}, "notes_on_the_results": {"notes": ["On 27 k-points, with the screening and the empty bands cut off at 100 eV, G₀W₀'s gap is an unconverged 3.52 eV. Extrapolating the mesh, from 8 and 27 points, changes that by −0.01 eV. Extrapolating the basis, by runs with harder PAW files and cutoffs of up to 260 eV on a coarser mesh, and by a remainder that is fitted to higher cutoffs in small cells, changes it by +0.36 eV. An edge lies between the mesh's points, where the correction is interpolated. The numerical error is about ±0.09 eV, mostly from the basis.", "The remaining notes are on the crystal's structure and ground state.", "Another structure of this formula, one from the Materials Project in space group Pna2_1, lies 8 meV per atom below the crystal."]}, "run_times": {"this_property": ["G₀W₀@r²SCAN quasiparticle energies with their ground state, 4 runs (20 atoms): from 12 s (2 k-points, 716 bands, 100 eV screening cutoff) to 43 s (2 k-points, 1,446 bands, 165 eV screening cutoff) on 4 vCPUs (AMD EPYC), summing to 1.8 min.", "G₀W₀@r²SCAN quasiparticle energies with their ground state, 2 runs (20 atoms): 25 s (3×3×3 k-mesh, 716 bands, 100 eV screening cutoff) and 36 s (2 k-points, 2,739 bands, 260 eV screening cutoff) on 16 vCPUs (AMD EPYC).", "r²SCAN single point with band energies, 2 runs (20 atoms, 36 k-points): 10 s (bands at 7 k-points) and 10 s (bands at 3 k-points) on 4 vCPUs (AMD EPYC).", "r²SCAN+SOC single point with band energies (20 atoms, 36 k-points, with a search for the band edges over many further k-points): 18 s on 16 vCPUs (AMD EPYC).", "Together these used 29 vCPU-minutes."]}}